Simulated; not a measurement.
{"formula": "LaGeSe3", "space_group": "P2_1/c", "property": "effective masses", "method": {"name": "r²SCAN+rVV10 without spin–orbit coupling or phonons, as the bare bands' conductivity masses, averaged over each edge's carriers at 300 K", "program": "The DFT code and BoltzTraP2 26.3.1", "known_error": "In our tests against HSE06 with spin–orbit coupling, r²SCAN's mean masses were 8% off for the electrons of 12 semiconductors and 13% off for the holes of nine, which were mostly too light."}, "notes": ["A carrier's mass is the harmonic mean over directions.", "The distance to the next band is the least at one k-point, among the states within 0.1 eV of the edge.", "Coordinates of k are in the reciprocal axes of the conventional cell.", "The remaining notes are on the crystal's structure and ground state.", "The gap in r²SCAN+rVV10 is typically 20 to 30% too narrow, by our tests."], "structure": {"cell": {"a": 6.953, "b": 7.958, "c": 11.626, "beta": 124.33}, "sites": [["La", "4e", 0.2106, 0.1239, 0.2512], ["Ge", "4e", 0.1472, 0.6011, 0.0694], ["Se", "4e", 0.0839, 0.1787, 0.9351], ["Se", "4e", 0.2955, 0.6917, 0.9415], ["Se", "4e", 0.4214, 0.0245, 0.7826]], "relaxed_in": "r²SCAN+rVV10", "starting_structure": "a calculated one from the Alexandria database"}, "values": {"electron_mass_mₑ": 0.8, "electron_masses_by_direction_mₑ": {"at 11° from the normal to the bc plane": 0.46, "along b": 0.78, "at 11° from c": 3.1}, "electron_density_of_states_mass_mₑ": 0.97, "effective_density_of_conduction_states_at_300_K_per_cm3": 2.4e+19, "conduction_bottom_at": "zone-boundary point k = (0.5, 0, 0)", "distance_to_the_next_conduction_band_eV": 0.27, "hole_mass_mₑ": 0.99, "hole_masses_by_direction_mₑ": {"at 20° from [101]": 0.6, "along b": 1.4, "at 13° from [10−1]": 1.5}, "hole_density_of_states_mass_mₑ": 1.1, "effective_density_of_valence_states_at_300_K_per_cm3": 2.7e+19, "valence_top_at": "Γ", "distance_to_the_next_valence_band_eV": 0.18}, "ground_state": {"method": "r²SCAN+rVV10", "program": "dft", "energy_above_hull_meV_per_atom": 2, "magnetic_order": "none"}, "run_times": {"this_property": ["r²SCAN+rVV10 single point with band energies, 5 runs (20 atoms, 24 k-points): from 20 s (bands at 39 k-points) to 61 s (bands at 320 k-points) on 16 vCPUs (AMD EPYC), summing to 3.9 min.", "BoltzTraP2, band interpolation and Boltzmann transport (20 atoms, 7 bands, 508 irreducible k-points): 7 s on 4 vCPUs (AMD EPYC).", "Together these used 63 vCPU-minutes."]}}